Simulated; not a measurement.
{"formula": "BaAl4S7", "space_group": "Pmn2_1", "property": "point defect", "of": {"defect": "F on S's site", "site": ["S", "2a", 0, 0.856, 0.5152]}, "method": {"name": "HSE06 supercell at one k-point, with the atoms held where r²SCAN left them after a search in PBEsol, and corrected for its size", "program": "VASP 6.6.1, with our DFT code for the band gap and the permittivities, and pydefect 0.10.1 for the correction", "known_error": "Twenty donors' levels were 0.13 eV from measured ones on average, but the eight deeper than 0.1 eV were 0.3 off and the worst 1.2."}, "notes": ["Only the nearest neighbours are listed, so longer bonds may be left out.", "The remaining notes are on the crystal's structure and ground state.", "The gap in r²SCAN is typically 20 to 30% too narrow, by our tests."], "caution": "Some of these results are doubtful; see the notes after them.", "values": {"host_band_gap_eV": 4.15, "stable_charges": [1, -1], "transition_levels": [{"charges": "+1/-1", "above_valence_band_eV": 3.1, "below_conduction_band_eV": 1.05}]}, "structure": {"cell": {"a": 14.908, "b": 6.253, "c": 5.924}, "sites": [["Ba", "2a", 0, 0.1566, 0], ["Al", "4b", 0.1194, 0.6711, 0.4009], ["Al", "4b", 0.2479, 0.1848, 0.4179], ["S", "2a", 0, 0.856, 0.5152], ["S", "4b", 0.1168, 0.3283, 0.5058], ["S", "4b", 0.1193, 0.6939, 0.0232], ["S", "4b", 0.2511, 0.1672, 0.0286]], "relaxed_in": "r²SCAN", "starting_structure": "a measured one from the Crystallography Open Database"}, "ground_state": {"method": "r²SCAN", "program": "our DFT code", "energy_above_hull_meV_per_atom": 0, "magnetic_order": "none"}, "notes_on_the_results": {"notes": ["Charges from +1 to −1 were calculated, in a supercell of 96 atoms whose images lie 12.5 Å apart. There, at one mean-value k-point, away from Γ, VASP relaxed twelve defect structures with PBEsol, and then, with r²SCAN, the best at each charge that the defect held. A relaxation stops, often at its first step in the second functional, once it is predicted to gain under 4 meV more in the first or 8 meV in the second, and that gain is counted. One that runs out of steps may have up to 50 meV left. The size correction (after Kumagai and Oba) uses a static permittivity of 11.4 to 14.5 by axis. Of three sites it is on the one that is lowest at a charge of +1, by 0.23 and 1.13 eV in PBEsol. Its other charges were started only there, and on another site its levels may differ. Of the four sites that S has, only three were calculated.", "VASP then ran HSE06 on four of the defect's structures and on the perfect cell, with the atoms held. Those are the states that were stable in r²SCAN or might become so, and the hybrid hasn't tested any other charge. The valence-band top is the perfect cell's highest level, moved by r²SCAN's step from its k-point to the true top, and the gap of 4.2 eV is HSE06's by our DFT code.", "As the Fermi level rises through the gap, the defect's charge goes from +1 to −1. (+1/−1) lies 3.10 eV above the valence-band top and 1.05 eV below the conduction-band bottom. It takes more than one electron at once (negative U), and there the charge 0 lies 0.54 eV higher.", "Counting from the valence-band top, the study from r²SCAN's energies, in the same gap, has (+1/−1) at 3.14 eV.", "At a charge of +1, it has 2 Al at 1.85 Å, where S had 2 Al at 2.23 Å, and lies 0.8 Å off the site. At a charge of −1, it has 1 Al at 1.74 Å, where S had 2 Al at 2.23 Å (of which 1 Al is now 3.22 Å away), and lies 1.2 Å off the site, and one Al atom has moved 0.7 Å towards the defect's site.", "HSE06 often makes so wide a gap too narrow, by a few tenths of an eV or, in the widest, by over 2 eV, so levels may lie further from one edge or both than is given, and one just inside the true gap may be missed."]}, "run_times": {"this_property": ["Our DFT code, r²SCAN single point (24 atoms, 18 k-points): 18 s on 4 vCPUs (AMD EPYC).", "Our DFT code, HSE06 single point with band energies (24 atoms, 12 k-points, bands at 3 k-points): 92 s on 16 vCPUs (AMD EPYC).", "Our DFT code, r²SCAN single point with band energies (24 atoms, 36 k-points, bands at 4 k-points): 26 s on 4 vCPUs (AMD EPYC).", "Our DFT code, r²SCAN DFPT Γ-point phonons, permittivity and Born charges with their ground state (24 atoms, 18 k-points, further k-points of its own for the field's response): 72 s on 16 vCPUs (AMD EPYC).", "Our DFT code, r²SCAN DFPT Γ-point phonons with their ground state (24 atoms, 72 k-points): 2.1 min on 16 vCPUs (AMD EPYC).", "pydefect, finite-size charge corrections, 16 runs: 2 to 7 s each on 4 vCPUs, summing to 52 s.", "Its runs, timed or not, include those on the perfect crystal, and the semilocal search for the defect's structures."]}}